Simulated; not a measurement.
{"formula": "Fe13Si2", "space_group": "P-1", "property": "relaxed structure and formation energy", "method": {"name": "r²SCAN", "program": "dft", "known_error": "On magnetic metals in our tests, it missed measured formation enthalpies by 0.08 eV per atom and volumes by 2% on average. Its competing phases and elements may have used any of our builds. Put on one zero, their energies agreed within 0.13 meV per atom in nine of ten, but about one magnetic run in fifty ended in another state."}, "notes": ["A learned potential took the relaxation's first steps, and DFT finished it. No distortion of lower symmetry was looked for, except any that an order of spins or orbitals brings, so the crystal may be unstable against one.", "The hull is built from a list of measured and predicted phases of these elements, in the same method. Most of those were relaxed by a learned potential and then loosely by DFT, which in a few left the potential's cell as it was.", "In our tests the cohesive energies of 22 transition metals missed by 0.4 eV per atom on average, and a compound carries its elements' errors in proportion.", "The states at the Fermi level are averaged over about 0.1 eV.", "A label such as Fe1 counts that element's sites, in the structure's order.", "The formation energy is relative to ferromagnetic bcc Fe and diamond Si.", "r²SCAN puts the magnetic metals Cr, Fe and Co too low in energy beside many of their compounds, so one that has been made can seem unstable, most of all where that element is among its competing phases. In our tests, the formation energies of CoSb, Co₂P, Zr₂Co, HfCo₂, FeGe, FeSi and Cr₃Si lay about 0.1 to 0.2 eV per atom above measured ones, but those of Pt's alloys with Cr or Fe (CrPt₃, FePt, FePt₃ and Fe₃Pt) lay about as far below.", "r²SCAN can give a metal moments that are too large, or that the real one lacks, and can choose the wrong order."], "structure": {"cell": {"a": 4.66, "b": 6.386, "c": 6.41, "alpha": 66.38, "beta": 83.25, "gamma": 82.84}, "sites": [["Fe", "1a", 0, 0, 0], ["Fe", "2i", 0.0657, 0.7406, 0.3975], ["Fe", "2i", 0.1975, 0.2053, 0.1948], ["Fe", "2i", 0.2679, 0.9252, 0.6033], ["Fe", "2i", 0.3344, 0.6635, 0.0027], ["Fe", "2i", 0.3852, 0.401, 0.4038], ["Fe", "2i", 0.4684, 0.1318, 0.8007], ["Si", "2i", 0.1437, 0.4694, 0.7848]], "relaxed_in": "r²SCAN", "before_relaxation": {"source": "a calculated one from the Alexandria database", "space_group": "P-1", "cell": {"a": 4.675, "b": 6.318, "c": 6.367, "alpha": 66.18, "beta": 82.87, "gamma": 82.42}, "sites": [["Fe", "1a", 0, 0, 0], ["Fe", "2i", 0.0662, 0.7364, 0.399], ["Fe", "2i", 0.2011, 0.203, 0.1967], ["Fe", "2i", 0.2654, 0.9289, 0.6004], ["Fe", "2i", 0.3332, 0.6638, 0.0015], ["Fe", "2i", 0.3911, 0.3995, 0.4031], ["Fe", "2i", 0.4705, 0.1298, 0.8011], ["Si", "2i", 0.1415, 0.4659, 0.7907]]}}, "values": {"formation_energy_eV_per_atom": -0.122, "energy_above_hull_meV_per_atom": 11, "cohesive_energy_eV_per_atom": 4.79, "band_gap_eV": 0.0, "states_at_fermi_level_per_eV_per_atom": 0.52, "unenhanced_sommerfeld_coefficient_mJ_per_K2_per_mol_of_atoms": 1.22, "density_g_per_cm3": 7.51, "volume_Å3_per_atom": 11.53, "magnetic_order": "ferromagnetic", "kind_of_order_is_decided_in_this_method": true, "net_moment_μB_per_formula_unit": 32.49, "dimensions_of_bonding": 3, "is_polar": false, "nearest_neighbours_Å": {"Fe–Fe": 2.4, "Fe–Si": 2.43}, "neighbours": {"Fe1": "12 Fe (8 at 2.45 to 2.49 and 4 at 2.80 to 2.89 Å) and 2 Si at 2.88 Å", "Fe2": "12 Fe (6 at 2.40 to 2.48 and 6 at 2.81 to 2.93 Å) and 2 Si at 2.43 and 2.44 Å", "Fe3": "12 Fe at 2.45 to 2.88 Å and 2 Si at 2.49 and 2.51 Å", "Fe4": "13 Fe at 2.41 to 2.89 Å and 1 Si at 2.78 Å", "Fe5": "11 Fe (6 at 2.45 to 2.49 and 5 at 2.80 to 2.93 Å) and 3 Si (1 at 2.50, 1 at 2.52 and 1 at 2.80 Å)", "Fe6": "11 Fe (7 at 2.40 to 2.48 and 4 at 2.87 to 2.93 Å) and 3 Si (1 at 2.45, 1 at 2.74 and 1 at 2.76 Å)", "Fe7": "13 Fe (7 at 2.44 to 2.49 and 6 at 2.80 to 2.87 Å) and 1 Si at 2.45 Å", "Si": "13 Fe at 2.43 to 2.88 Å"}, "shortest_distances_of_other_pairs_Å": {"Si–Si": 3.07}, "lowest_mixture_of_other_formulas": [{"formula": "Fe8Si", "space_group": "C2/m", "share_of_atoms": 0.84, "formation_energy_eV_per_atom": -0.115, "structure_is_from": "our own calculations"}, {"formula": "Fe3Si", "space_group": "Pm-3n", "share_of_atoms": 0.16, "formation_energy_eV_per_atom": -0.217, "structure_is_from": "our own calculations"}], "energy_above_that_mixture_meV_per_atom": 10}, "notes_on_the_results": {"notes": ["The crystal lies 11 meV per atom above another structure of this formula, one built by analogy with a form of Fe₁₃Co₂, in space group C2/m. That structure has a formation energy of −0.133 eV per atom and 11.5 Å³ per atom, and is listed with 15 atoms in its primitive cell. On its own mesh of k-points, that structure's gap is zero in r²SCAN.", "The Fe₃Si in the mixture lies 15 meV per atom below a measured form, which is in space group Fm-3m (COD 9015475).", "The relaxed crystal is itself among the listed phases, one from Alexandria."]}, "run_times": {"relaxation_and_ground_state": ["The learned potential PET-OMat, first guess at the structure, which DFT may not use (15 atoms): 10 s on 4 vCPUs (AMD EPYC).", "r²SCAN single point, 24 runs (spin-polarised): from 14 s (15 atoms, 60 k-points) to 1.9 min (30 atoms, 288 k-points) on 16 vCPUs, summing to 13 min.", "r²SCAN single point, 29 runs (light settings): from 16 s (15 atoms, 200 k-points) to 4.9 min (30 atoms, 100 k-points, spin-polarised) on 4 vCPUs, summing to 35 min.", "r²SCAN single point, 2 runs (spin-polarised, light settings): 3 s (15 atoms, 200 k-points) and 3 s (30 atoms, 120 k-points) on one H100 GPU.", "r²SCAN relaxation, 3 runs (spin-polarised): from 49 s (15 atoms, 240 k-points, 6 steps) to 1.9 min (15 atoms, 240 k-points, 7 steps) on 16 vCPUs (AMD EPYC), summing to 3.7 min.", "r²SCAN single point with band energies, 3 runs (15 atoms, 539 k-points, spin-polarised): from 51 s to 2.6 min (both of those: bands at 222 k-points) on 16 vCPUs (AMD EPYC), summing to 6.0 min.", "Together these used 8.4 vCPU-hours and 6 s of an H100."]}}